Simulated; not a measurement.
{"formula": "Na3ScPa2Te6", "space_group": "C2/m", "property": "magnetic ground state among collinear orders", "method": {"name": "r²SCAN+rVV10", "program": "dft", "known_error": "On compounds of Ce, Yb and the actinides in our tests, it told rightly whether a magnet has a net moment or is an antiferromagnet in 29 of 41, and gave moments to 30 of 43 that have no magnetic order. Its competing phases and elements may have used any of our builds. Put on one zero, their energies agreed within 0.13 meV per atom in nine of ten, but about one magnetic run in fifty ended in another state."}, "notes": ["The moments are spins alone, and a site's is that within a sphere whose radius is about 0.4 of its atom's shortest bond.", "A label such as Te1 counts that element's sites, in the structure's order.", "The values with spin–orbit coupling rest on a further run, with no atom moved and the spins started along c. All the others leave it out.", "Few compounds of Pa have been made, so a missing competing phase is likelier than usual.", "A partly filled 5f shell has several states in r²SCAN, and a calculation can end in one that is up to 0.1 eV per atom above the lowest, with another gap and another ranking of the magnetic orders. In our tests, r²SCAN's volumes for metals with moments on uranium, plutonium or americium ran from 6% too small to 15% too large.", "DFT can miss strong correlation in the 5f bands of protactinium, so the real states at the Fermi level may be quite different.", "r²SCAN+rVV10 can give a metal moments that are too large, or that the real one lacks, and can choose the wrong order."], "caution": "Some of these results are doubtful; see the notes after them.", "structure": {"cell": {"a": 7.452, "b": 12.881, "c": 8, "beta": 108.07}, "sites": [["Na", "2a", 0, 0, 0], ["Na", "4g", 0, 0.3283, 0], ["Sc", "2d", 0, 0.5, 0.5], ["Pa", "4h", 0, 0.1638, 0.5], ["Te", "4i", 0.2623, 0, 0.7405], ["Te", "8j", 0.2378, 0.3394, 0.7363]], "relaxed_in": "r²SCAN+rVV10", "starting_structure": "a calculated one from the Alexandria database"}, "values": {"magnetic_order": "antiferromagnetic", "kind_of_order_is_decided_in_this_method": false, "net_moment_μB_per_formula_unit": 0.0, "site_moments_μB": {"Sc": [0.27, -0.27], "Pa": [1.38, -1.38], "Te1": [0.03, -0.03], "Te2": [0.03, -0.03]}, "with_spin_orbit": {"sizes_of_spin_moments_μB": {"Sc": 0.28, "Pa": 1.26}}, "without_it_on_the_same_k_points": {"sizes_of_spin_moments_μB": {"Sc": 0.26, "Pa": 1.38}}, "list_of_orders": [{"order": "the ground state's order (spins opposed in none of the Pa–Pa pairs at 4.22 Å, none at 4.34 Å and all at 8.00 Å)", "energy_meV_per_magnetic_atom": -3.5}, {"order": "parallel spins", "energy_meV_per_magnetic_atom": 0}, {"order": "spins opposed in none of the Pa–Pa pairs at 4.22 Å, half at 4.34 Å and all at 8.00 Å", "energy_meV_per_magnetic_atom": 58}, {"order": "spins opposed in none of the Pa–Pa pairs at 4.22 Å, half at 4.34 Å and none at 8.00 Å", "energy_meV_per_magnetic_atom": 58}, {"order": "spins opposed in all of the Pa–Pa pairs at 4.22 Å, none at 4.34 Å and all at 8.00 Å", "energy_meV_per_magnetic_atom": 82}]}, "ground_state": {"method": "r²SCAN+rVV10", "program": "dft", "energy_above_hull_meV_per_atom": 28}, "notes_on_the_results": {"notes": ["By their coarse meshes of k-points, the list's energies can be several meV off.", "The moments on protactinium are the spins alone, without the orbital moment, which opposes the spin and is usually as large or larger. The real moments on protactinium, and their order, may be quite different, and in many such metals they vanish.", "The magnetic order is undecided, since the lowest states are too close to rank with confidence. One of them has a net moment of 4.0 μB per formula unit, and the values are for another. Spins are parallel out to 7.44 Å, and opposed in all of the Pa–Pa pairs at 8.00 Å and in all at 8.02 Å. The spins form alternating (001) layers, 7.6 Å apart.", "This is the lowest state found from 13 collinear starts. The list's distances and energies, per Pa, are from rougher runs with fewer k-points, on the structure relaxed from parallel spins. With the full k-points, and relaxed only where that promised a gain, this state lies 3.5 meV per Pa below parallel spins. Relaxing this order promised next to no gain, so its structure is the one to which the parallel start relaxed. The list leaves out further states, from +85 up."]}}